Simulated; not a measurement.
{"formula": "Cs3AgPd2F9", "space_group": "P-3m1", "property": "band gap", "method": {"name": "HSE06, without phonons or spin–orbit coupling", "program": "dft", "known_error": "In our tests HSE06 left no gap in two magnets that are measured to have one of about 1 eV or more."}, "notes": ["The calculation keeps the crystal's symmetry, so it could miss a gap that needs orbitals or charges to order, or atoms to pair.", "Spin–orbit coupling, which is left out, can open a gap in a partly filled 4d or 5d shell.", "The remaining notes are on the crystal's structure and ground state.", "A non-collinear magnetic order, of which none was calculated, may be lower.", "Without a U, r²SCAN can turn an insulating oxide or halide with moments into a metal.", "r²SCAN can give a metal moments that are too large, or that the real one lacks, and can choose the wrong order."], "values": {"band_gap_eV": 0.0}, "structure": {"cell": {"a": 6.209, "c": 7.614}, "sites": [["Cs", "1a", 0, 0, 0], ["Cs", "2d", "1/3", "2/3", 0.3375], ["Ag", "1b", 0, 0, 0.5], ["Pd", "2d", "1/3", "2/3", 0.8388], ["F", "3e", 0.5, 0, 0], ["F", "6i", 0.1732, 0.8268, 0.6769]], "relaxed_in": "r²SCAN", "starting_structure": "a calculated one from the Alexandria database"}, "ground_state": {"method": "r²SCAN", "program": "dft", "energy_above_hull_meV_per_atom": 15, "band_gap_eV": 0.0, "magnetic_order": "antiferromagnetic"}, "notes_on_the_results": {"notes": ["The remaining notes are on the crystal's structure and ground state.", "The Pd ions lie on a symmetry axis and, by a rough count from the net moment, may have their d level partly filled, and only parallel spins, which gained nothing by it, were started from a Jahn–Teller distortion that alternates from ion to ion. So r²SCAN could have missed a gap that needs such a distortion, or an order of the orbitals or charges.", "The ground state's Fermi level lies about 0.2 eV below a gap of about 1.0 eV, with 2 holes between them for every 30 atoms."]}, "run_times": {"this_property": ["HSE06 single point with band energies, 2 runs (30 atoms, 36 k-points, bands at 4 k-points, spin-polarised): 1.8 to 2.6 min each on 32 vCPUs (Intel Xeon).", "PBEsol+U single point, 2 runs (30 atoms, 9 k-points, spin-polarised): 15 s each on 4 vCPUs (Intel Xeon).", "PBEsol+U search for the lowest filling of the orbitals (30 atoms, 9 k-points, spin-polarised, light settings): 19 s on 4 vCPUs (Intel Xeon).", "Together these used 2.4 vCPU-hours."]}}